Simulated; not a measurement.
{"formula": "Cu2MnSiS4", "space_group": "Pmn2_1", "property": "band gap and magnetic moments under pressure", "method": {"name": "r²SCAN, from cells of slightly less and more volume with the shape and atoms relaxed, at 0 K", "program": "dft", "known_error": "In our tests of r²SCAN on nine mostly stiff crystals without moments, the gap's dE/d ln V was on average 1.0 eV from the measured one and its dE/dP 7 meV per GPa, though a soft crystal's error per GPa can be many times that, and those tests say nothing of a magnet's slopes."}, "notes": ["The remaining notes are on the crystal's structure and ground state.", "r²SCAN can choose the wrong magnetic order, or give one to a crystal that really has none."], "caution": "Some of these results are doubtful; see the notes after them.", "structure": {"cell": {"a": 7.49, "b": 6.38, "c": 6.16}, "sites": [["Cu", "4b", 0.2485, 0.1764, 0], ["Mn", "2a", 0, 0.3441, 0.4913], ["Si", "2a", 0, 0.6762, 0.9909], ["S", "2a", 0, 0.3569, 0.8838], ["S", "2a", 0, 0.6904, 0.3388], ["S", "4b", 0.2312, 0.8364, 0.8696]], "relaxed_in": "r²SCAN", "starting_structure": "a calculated one from the Materials Project"}, "values": {"gap_slope_with_pressure_meV_per_GPa": -6.4, "gap_slope_with_log_volume_eV": 0.52, "least_direct_gap_slope_with_log_volume_eV": 0.55, "log_moment_slope_with_log_volume": 0.08, "hydrostatic_bulk_modulus_GPa": 81.1}, "ground_state": {"method": "r²SCAN", "program": "dft", "energy_above_hull_meV_per_atom": 0, "band_gap_eV": 1.66, "magnetic_order": "antiferromagnetic"}, "notes_on_the_results": {"notes": ["With 2% less and more volume (steps of 0.02 in ln V), and the shape and atoms relaxed, in the same magnetic order, the pressure changes by +1.70 and −1.55 GPa, which is a bulk modulus of 81.1 GPa. Each 1% of volume changes a by 0.33%, b by 0.39% and c by 0.28%.", "The r²SCAN gap changes by −11 meV when squeezed and by +9 meV when stretched, so dE/d ln V is 0.52 eV and dE/dP is −6.4 meV per GPa.", "The least direct gap changes by −14 meV when squeezed and by +8 meV when stretched, so its dE/d ln V is 0.55 eV and its dE/dP is −6.8 meV per GPa. The two sides differ, so that slope is rough.", "The integral of the spin density's size, which is 0.62 μB per atom, changes by −0.16% when squeezed and by +0.15% when stretched, so d ln m/d ln V is 0.08.", "A slope of under 1 eV in the volume is within the method's error, so even its sign is unsure.", "The remaining notes are on the crystal's structure and ground state.", "Without a U, the gap in r²SCAN of a compound with moments on an open d shell can be several times too narrow."]}, "run_times": {"this_property": ["r²SCAN relaxation in a fixed cell, 7 runs (32 atoms, 72 k-points, spin-polarised): from 56 s (1 step) to 1.8 min (4 steps) on 16 vCPUs (AMD EPYC), summing to 9.8 min.", "r²SCAN single point with band energies, 3 runs (32 atoms, 72 k-points, bands at 26 k-points, spin-polarised): 61 to 89 s each on 16 vCPUs (AMD EPYC), summing to 3.6 min.", "Together these used 3.6 vCPU-hours."]}}